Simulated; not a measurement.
{"formula": "NaTl2F7", "space_group": "R-3m", "property": "band gap", "method": {"name": "HSE06, without phonons or spin–orbit coupling, but for the values that name the coupling", "program": "dft", "known_error": "In our tests on 150 semiconductors to which it gave 1 to 4 eV, HSE06 missed the measured gap by 0.3 eV on average, and was up to about 1 eV too narrow in ionic ones."}, "notes": ["The change that spin–orbit coupling makes to the gap is from HSE06 made self-consistent with it.", "Coordinates of k are in the reciprocal axes of the conventional cell."], "structure": {"cell": {"a": 3.924, "c": 30.933}, "sites": [["Na", "3a", 0, 0, 0], ["Tl", "6c", 0, 0, 0.4309], ["F", "3b", 0, 0, 0.5], ["F", "6c", 0, 0, 0.0781], ["F", "6c", 0, 0, 0.2185], ["F", "6c", 0, 0, 0.363]], "relaxed_in": "r²SCAN", "starting_structure": "a calculated one from the Alexandria database"}, "values": {"band_gap_eV": 3.6, "gap_type": "indirect", "valence_top_at": "zone-boundary point k = (0.5, 0, 0.5)", "conduction_bottom_at": "Γ", "least_direct_gap_eV": 4.12, "least_direct_gap_at": "Γ", "band_gap_with_spin_orbit_eV": 3.58, "least_direct_gap_with_spin_orbit_eV": 4.11}, "ground_state": {"method": "r²SCAN", "program": "dft", "energy_above_hull_meV_per_atom": 28, "band_gap_eV": 2.43, "band_gap_with_spin_orbit_eV": 2.41, "magnetic_order": "none"}, "run_times": {"this_property": ["HSE06 single point with band energies, 2 runs (10 atoms): 9 s (49 k-points, bands at 1 k-point) and 14 s (100 k-points, bands at 4 k-points) on 16 vCPUs (AMD EPYC).", "HSE06+SOC single point with band energies (10 atoms, 49 k-points, bands at 1 k-point): 28 s on 16 vCPUs (AMD EPYC).", "Together these used 14 vCPU-minutes."]}}